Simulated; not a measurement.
{"formula": "Ca2Ni7", "space_group": "R-3m", "property": "magnetic moments under pressure", "method": {"name": "r²SCAN, from cells of slightly less and more volume with the shape and atoms relaxed, at 0 K", "program": "dft", "known_error": "In our tests of r²SCAN on three strongly magnetic metals, the net moment's fall with pressure was within 12% of the measured one in two of them, but three times too small in YFe₂, and in 29 crystals whose d ln m/d ln V was 1 or more, another meta-GGA found no magnetic order in half, and typically differed by a factor of two in the rest."}, "notes": ["The remaining notes are on the crystal's structure and ground state.", "r²SCAN can give a metal moments that are too large, or that the real one lacks, and can choose the wrong order."], "caution": "The crystal's structure or ground state is in some doubt; see the notes after the results.", "values": {"log_moment_slope_with_log_volume": 1.27, "hydrostatic_bulk_modulus_GPa": 122}, "structure": {"cell": {"a": 4.935, "c": 35.652}, "sites": [["Ca", "6c", 0, 0, 0.352], ["Ca", "6c", 0, 0, 0.4488], ["Ni", "3a", 0, 0, 0], ["Ni", "6c", 0, 0, 0.1122], ["Ni", "6c", 0, 0, 0.2217], ["Ni", "9d", 0.5, 0, 0.5], ["Ni", "18h", 0.1659, 0.8341, 0.9419]], "relaxed_in": "r²SCAN", "starting_structure": "a calculated one from the Materials Project"}, "ground_state": {"method": "r²SCAN", "program": "dft", "energy_above_hull_meV_per_atom": 0, "magnetic_order": "ferromagnetic", "kind_of_order_is_decided_in_this_method": false}, "notes_on_the_results": {"notes": ["With 2% less and more volume (steps of 0.02 in ln V), and the shape and atoms relaxed, in the same magnetic order, the pressure changes by +2.55 and −2.32 GPa, which is a bulk modulus of 122 GPa. Each 1% of volume changes a by 0.36% and c by 0.27%.", "The integral of the spin density's size, which is 0.49 μB per atom, changes by −2.54% when squeezed and by +2.52% when stretched, so d ln m/d ln V is 1.27. The net moment changes by −0.070 and +0.069 μB per formula unit.", "The remaining notes are on the crystal's structure and ground state.", "The magnetic order is undecided, since the lowest states are too close to rank with confidence."]}, "run_times": {"this_property": ["r²SCAN relaxation in a fixed cell, 3 runs (18 atoms, 432 k-points, spin-polarised): from 5 s (3 steps) to 6 s (4 steps) on one H100 GPU, summing to 15 s.", "r²SCAN relaxation in a fixed cell, 2 runs (18 atoms, 432 k-points, spin-polarised): 42 s (1 step) and 54 s (3 steps) on 16 vCPUs (AMD EPYC).", "Together these used 26 vCPU-minutes and 15 s of an H100."]}}